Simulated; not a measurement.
{"formula": "Hf2MnB2", "space_group": "P4/mbm", "property": "orbital make-up of the electronic states", "method": {"name": "r²SCAN, with Löwdin's projections of the states", "program": "our DFT code", "known_error": "In our tests on 61 crystals, our DFT code and VASP agreed within 0.05 eV on a centre and 1 point on a share nine times in ten, but another choice of orbitals often changes a share by 10 to 60% of itself, and typically moves a centre by 0.1 eV, or by 0.3 for an early metal's d and 0.7 for a metal's p."}, "notes": ["Our DFT code projects the states on free atoms' orbitals, made orthogonal by Löwdin's method, and our own script averages over energy, so counts and shares are approximate.", "A shell's centre is the mean energy of the middle 80% of its filled states, over all its element's atoms, and its marks are the means around their 10% and 90% points. Its count includes its share of the bonds, so a formally empty shell has one too.", "Energies are from the Fermi level, and states are counted down to −12 eV, or −17 for Hf 5d and B 2p. A shell may have gaps between its marks, so its centre is a mean and needn't be a level. Weight in a distant band can pull a mark far out, and the centre too.", "Densities of states are of both spins, and are converged to about 5%, except beside narrow peaks and in dips. Those at the Fermi level are averaged over about 0.1 eV, so beside a steep edge they take in its tail.", "The rest of the states lies in shells that aren't named, such as most elements' outer s, or in no orbital, as between the atoms. Most metals' empty p shells aren't projected on, so their neighbours' counts and shares take in part of that weight.", "These states are calculated without spin–orbit coupling, which would split Hf 5d."], "structure": {"cell": {"a": 6.071, "c": 3.336}, "sites": [["Hf", "4g", 0.1851, 0.6851, 0], ["Mn", "2b", 0, 0, 0.5], ["B", "4h", 0.3947, 0.8947, 0.5]], "relaxed_in": "r²SCAN", "starting_structure": "a calculated one, made by putting other elements into a structure from the Materials Project or the Crystallography Open Database and relaxing it with the learned potential PET-OMat"}, "values": {"filled_shells": {"Hf 5d": {"electrons_per_atom": 3.0, "centre_eV": -2.61, "lower_mark_eV": -6.7, "upper_mark_eV": -0.8}, "Mn 3d": {"electrons_per_atom": 5.9, "centre_eV": -1.27, "lower_mark_eV": -2.9, "upper_mark_eV": -0.5}, "B 2p": {"electrons_per_atom": 2.6, "centre_eV": -2.97, "lower_mark_eV": -6.5, "upper_mark_eV": -1.1}}, "states_at_the_fermi_level_per_eV_per_atom": 0.28, "mean_states_per_eV_per_atom_in_ranges_from_the_fermi_level": {"−1.5 to 0 eV": 0.88, "−0.3 to 0 eV": 0.32, "0 to 0.3 eV": 0.36, "0 to 1.5 eV": 0.32}, "shares_at_the_fermi_level_percent": {"Mn 3d": 48, "Hf 5d": 29, "B 2p": 17, "the rest": 6}, "states_at_the_fermi_level_per_eV_per_atom_of_its_element": {"Hf 5d": 0.21, "Mn 3d": 0.67, "B 2p": 0.12}}, "ground_state": {"method": "r²SCAN", "program": "our DFT code", "energy_above_hull_meV_per_atom": 63, "magnetic_order": "none"}, "notes_on_the_results": {"notes": ["Within 1.5 eV of the Fermi level the density of states, per eV and atom and averaged over about 0.1 eV, is highest (1.77) at −0.90 eV. It stays above half of that from −2.08 to −0.68 eV, which reaches beyond those 1.5 eV. Within 1.5 eV of the Fermi level it is lowest (0.078) at +0.85 eV."]}, "run_times": {"this_property": ["Our DFT code, r²SCAN single point with density of states (10 atoms, 396 k-points, 2,420-point k-mesh for the density of states): 18 s on 16 vCPUs (AMD EPYC)."]}}